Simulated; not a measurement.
{"material": "P-31c Ti₆O(0001) on P6₃/mmc Sr(0001)", "family": "joints between two conductors", "design": {"substrate": "Sr", "film": "Ti6O", "fit": 1}, "method": "One abrupt interface between two stoichiometric slabs in vacuum, at 0 K, with the film strained to the substrate. Indices are on the axes of each space group's standard setting. Each crystal was relaxed beforehand in r²SCAN+rVV10 in VASP. The learned potential PET-MAD ranked its faces and endings, and with D3 chose the arrangement, and but for magnetic metals and some other magnets set the film's thinning and inner displacements and each slab's far face, which DFT holds as they are. r²SCAN+rVV10 in our DFT code (PAW, 480 eV, dipole correction) relaxed up to 6 Å on each side of the interface, and the same atoms of each slab alone, for up to three pairs of endings. The values are those of the pair with the highest work of separation less the cost of its two cuts, which is the potential's less what the bare slabs gain in DFT.", "check_against_measurements": {"summary": "The works were compared with published values for 30 pairs. The 6 pairs of solid elements, whose values rest on estimated surface energies, were 0.27 J/m² off (root mean square), but the 24 of a metal on a carbide, nitride or boride, mostly measured as liquid drops and then raised by 28% (the median by which the solid metals' calculated surface energies exceed their liquids' measured surface tensions), were 1.3 J/m² too high on average, and their differences hardly beat predicting none (1.15 against 1.26 J/m²). The work functions of 41 faces, nearly all of elements, were 0.31 eV off, and 0.11 eV too low on average. Works between other compounds, and the distance, are unchecked. About a fifth of the library was added after this comparison: most of its magnets, ordered alloys and semimetals, every crystal of over 24 atoms, and those with Pr, Nd or a noble gas.", "properties": {"work of separation": {"bar": "missed, with an error in a change of 1.18 J/m², against a bar of 0.45 and 1.44 for predicting no change", "least_change_taken_as_resolved": "1.45 J/m²"}, "contact potential": {"bar": "missed, with an error in a change of 0.41 eV, against a bar of 0.30 and 0.82 for predicting no change", "least_change_taken_as_resolved": "0.45 eV"}}}, "warnings": ["Nothing tests how far the two crystals would react in time, or whether this interface could be grown. Other faces, endings or oxygen contents can give very different values."], "substrate": {"formula": "Sr", "space_group": "P6_3/mmc", "lattice_lengths_A": [4.275, 4.275, 7.102], "face": "(0001)", "cells_in_the_ending": 1, "outer_planes_before_relaxing": "Sr, Sr at 3.6 Å", "bare_work_function_eV": 2.82}, "film": {"formula": "Ti6O", "space_group": "P-31c", "lattice_lengths_A": [5.097, 5.097, 9.437], "face": "(0001)", "cells_in_the_ending": 1, "outer_planes_before_relaxing": "Ti₃, Ti₃ at 2.2 Å", "on_the_relaxed_bare_face": "each element's outermost atom lies at a depth of 0.0 Å for Ti and 3.5 Å for O", "note": "The lattice lengths are the unstrained crystal's, and the bare levels the strained film's.", "bare_work_function_eV": 4.87}, "fit": "3 cells of Ti₆O(0001) on 4 of Sr(0001), with [10-10] along [11-20], in 63.3 Å² and 79 atoms; the film is strained by −3.1% and −3.1% in the plane and +1.6% along its normal", "values": {"work_of_separation_J_per_m2": 1.94, "shortest_distance_across_A": 3.15, "contact_potential_eV": 2.05}, "standard_errors": {}, "definitions": {"work_of_separation_J_per_m2": "The energy to part the interface into two relaxed slabs, with the film still strained.", "shortest_distance_across_A": "The shortest distance between an atom of the substrate and one of the film.", "contact_potential_eV": "The film's work function less the substrate's, on the bare faces that join."}, "search": ["the learned potential PET-MAD, with D3's dispersion, relaxed 32 placings of 2 pairs of endings, and has a work of separation of 1.95 J/m² for this one", "Sr ends, before relaxing and in one cell of its face, in Sr, Sr at 3.6 Å", "Ti₆O ends, before relaxing and in one cell of its face, in Ti₃, Ti₃ at 2.2 Å"], "other_endings": ["in the same DFT with Ti₆O ending in O, Ti₃ at 1.2 Å, which ranks 0.29 J/m² behind: contact potential +1.36 eV and work of separation 1.68 J/m², with a bare work function of 4.18 eV for Ti₆O and O–Sr nearest across (its joined cell's furthest atom, of Sr, moved 0.51 Å)"], "bonding": "shortest distance across 3.15 Å (Ti–Sr, the film's atom first); contacts within 1.17 times their covalent radii and 0.7 Å of both atoms' shortest: Ti–Sr 17.4 per nm² at 3.15–3.83 Å", "structure": {"cell_A": [[8.551, 0.0, 0.0], [-4.275, 7.405, 0.0], [0.0, 0.0, 40.32]], "symbols": "Sr Sr Sr Sr Sr Sr Sr Sr Sr Sr Sr Sr Sr Sr Sr Sr O Ti Ti Ti Ti Ti Ti O Ti Ti Ti Ti Ti Ti O Ti Ti Ti Ti Ti Ti O Ti Ti Ti Ti Ti Ti O Ti Ti Ti Ti Ti Ti O Ti Ti Ti Ti Ti Ti O Ti Ti Ti Ti Ti Ti O Ti Ti Ti Ti Ti Ti O Ti Ti Ti Ti Ti Ti", "substrate_atoms": 16, "positions_from_the_learned_potential_A": [[0.01, 2.47, 6.99], [2.15, 1.24, 10.43], [-0.01, 2.48, 13.93], [2.08, 1.27, 17.56], [-2.13, 6.17, 6.99], [0.01, 4.95, 10.43], [-2.14, 6.18, 13.93], [0.01, 4.97, 17.52], [4.28, 2.47, 6.99], [6.42, 1.24, 10.43], [4.26, 2.48, 13.95], [6.42, 1.26, 17.56], [2.15, 6.17, 6.99], [4.28, 4.95, 10.43], [2.13, 6.19, 13.93], [4.28, 4.98, 17.51], [0.05, 2.18, 33.33], [0.06, 0.56, 32.3], [-1.35, 2.99, 32.3], [1.45, 2.99, 32.3], [2.9, 3.82, 30.04], [4.32, 1.36, 30.04], [1.48, 1.36, 30.04], [2.9, 2.18, 28.81], [1.49, 3.0, 27.55], [2.9, 0.55, 27.55], [4.31, 3.0, 27.55], [1.47, 1.36, 25.29], [0.05, 3.82, 25.28], [7.19, 1.36, 25.29], [0.05, 2.18, 24.04], [0.05, 0.53, 22.83], [-1.37, 3.0, 22.8], [1.47, 3.0, 22.8], [2.88, 3.81, 20.47], [4.32, 1.34, 20.42], [1.48, 1.34, 20.64], [0.05, 7.12, 33.33], [0.06, 5.5, 32.3], [2.93, 0.52, 32.3], [5.73, 0.52, 32.3], [7.18, 1.35, 30.04], [4.32, 6.29, 30.04], [1.48, 6.3, 30.04], [2.9, 7.12, 28.81], [5.76, 0.53, 27.55], [2.9, 5.48, 27.55], [0.04, 0.53, 27.55], [1.47, 6.29, 25.26], [4.33, 1.34, 25.26], [-1.37, 6.29, 25.26], [0.05, 7.11, 24.01], [0.05, 5.49, 22.76], [2.91, 0.52, 22.79], [5.74, 0.52, 22.77], [7.18, 1.34, 20.62], [4.32, 6.29, 20.54], [1.49, 6.28, 20.44], [4.33, 4.65, 33.33], [4.33, 3.03, 32.3], [2.93, 5.46, 32.3], [-2.83, 5.45, 32.3], [-1.37, 6.28, 30.04], [0.05, 3.83, 30.04], [5.76, 3.83, 30.04], [-1.37, 4.65, 28.81], [-2.79, 5.47, 27.55], [-1.38, 3.02, 27.55], [0.04, 5.46, 27.55], [5.74, 3.82, 25.26], [4.33, 6.27, 25.26], [2.92, 3.83, 25.26], [4.33, 4.64, 23.99], [4.32, 3.01, 22.72], [2.9, 5.46, 22.76], [-2.8, 5.46, 22.75], [-1.38, 6.3, 20.43], [0.04, 3.8, 20.56], [5.77, 3.8, 20.46]], "relaxed_positions_A": [[0.01, 2.47, 6.99], [2.15, 1.24, 10.43], [0.0, 2.49, 13.92], [2.12, 1.29, 17.58], [-2.13, 6.17, 6.99], [0.01, 4.95, 10.43], [-2.13, 6.19, 13.92], [0.01, 4.99, 17.53], [4.28, 2.47, 6.99], [6.42, 1.24, 10.43], [4.28, 2.49, 13.93], [6.4, 1.28, 17.56], [2.15, 6.17, 6.99], [4.28, 4.95, 10.43], [2.15, 6.19, 13.91], [4.28, 5.0, 17.52], [0.06, 2.17, 33.37], [0.06, 0.55, 32.34], [-1.34, 2.98, 32.34], [1.46, 2.98, 32.34], [2.91, 3.81, 30.08], [4.33, 1.35, 30.08], [1.49, 1.35, 30.08], [2.91, 2.17, 28.84], [1.49, 2.99, 27.59], [2.9, 0.54, 27.59], [4.32, 2.99, 27.59], [1.47, 1.35, 25.32], [0.06, 3.81, 25.32], [7.18, 1.36, 25.32], [0.05, 2.18, 24.07], [0.04, 0.54, 22.83], [-1.37, 3.0, 22.8], [1.45, 3.02, 22.81], [2.89, 3.8, 20.5], [4.34, 1.36, 20.5], [1.5, 1.34, 20.66], [0.06, 7.11, 33.37], [0.06, 5.49, 32.34], [2.93, 0.51, 32.34], [5.73, 0.51, 32.34], [7.18, 1.34, 30.08], [4.33, 6.29, 30.08], [1.49, 6.29, 30.08], [2.91, 7.11, 28.84], [5.77, 0.52, 27.59], [2.9, 5.48, 27.59], [0.04, 0.52, 27.59], [1.47, 6.29, 25.3], [4.33, 1.34, 25.31], [-1.37, 6.29, 25.31], [0.05, 7.11, 24.05], [0.04, 5.49, 22.78], [2.92, 0.51, 22.8], [5.73, 0.52, 22.79], [7.19, 1.34, 20.63], [4.33, 6.3, 20.58], [1.51, 6.28, 20.48], [4.33, 4.64, 33.37], [4.34, 3.02, 32.34], [2.93, 5.45, 32.34], [-2.82, 5.45, 32.34], [-1.37, 6.28, 30.08], [0.05, 3.82, 30.08], [5.76, 3.82, 30.08], [-1.37, 4.64, 28.84], [-2.78, 5.46, 27.59], [-1.37, 3.01, 27.59], [0.04, 5.46, 27.59], [5.74, 3.82, 25.3], [4.33, 6.27, 25.31], [2.91, 3.83, 25.31], [4.33, 4.64, 24.04], [4.31, 3.01, 22.75], [2.9, 5.46, 22.77], [-2.81, 5.47, 22.77], [-1.39, 6.28, 20.49], [0.07, 3.81, 20.57], [5.76, 3.81, 20.5]], "largest_force_eV_per_A": 0.037}, "run_times": ["structure search with the learned potential PET-MAD and D3 (79 atoms): 126 s on 16 vCPUs (AMD EPYC).", "r²SCAN+rVV10 relaxation of a slab in our DFT code, 3 runs (63 to 79 atoms): 73 to 152 s each on 16 vCPUs (AMD EPYC).", "r²SCAN+rVV10 single point of a slab in our DFT code, 3 runs (63 to 79 atoms): 77 to 179 s each on 16 vCPUs (AMD EPYC, Intel Xeon).", "r²SCAN+rVV10 relaxation of a slab in our DFT code, 2 runs (16 to 79 atoms): 39 to 1,456 s each on 16 vCPUs (AMD EPYC, Intel Xeon).", "r²SCAN+rVV10 single point of a slab in our DFT code, 2 runs (16 to 79 atoms): 21 to 604 s each on 16 vCPUs (AMD EPYC)."]}